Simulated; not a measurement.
{"formula": "C17H11NO", "space_group": "Pc", "property": "refractive index and optical absorption", "method": {"name": "r²SCAN+rVV10 by independent particles, moved to HSE06's gap, without excitons, local fields, phonons or spin–orbit coupling", "program": "dft", "known_error": "In our tests on three crystals of molecules or rare-gas atoms the refractive index was 6 to 9% too high, partly because their relaxed cells are denser than the measured ones."}, "notes": ["Local fields, which are strong in a molecule or a molecular ion, would lower the index most along its bonds, and can halve the birefringence, though they hardly changed a carbonate's.", "The onsets rest on HSE06's gap, which is too narrow in such crystals, and leave out excitons, which lower a real edge and so take back much of that error, or reverse it. In our two tests, that gap lay 0.3 and 0.4 eV above the measured edge of absorption.", "Coordinates of k are in the reciprocal axes of the conventional cell."], "caution": "The crystal's structure or ground state is in some doubt; see the notes after the results.", "structure": {"cell": {"a": 3.727, "b": 5.708, "c": 26.777, "beta": 91.3}, "sites": [["C", "2a", 0, -0.0113, 0], ["C", "2a", 0.0118, 0.06, 0.5507], ["C", "2a", 0.1049, 0.2626, 0.9285], ["C", "2a", 0.1274, 0.2034, 0.9821], ["C", "2a", 0.1488, 0.1031, 0.0847], ["C", "2a", 0.2707, 0.3646, 0.0166], ["C", "2a", 0.265, 0.4784, 0.9147], ["C", "2a", 0.2793, 0.3151, 0.0673], ["C", "2a", 0.6202, 0.0873, 0.7115], ["C", "2a", 0.6771, 0.2558, 0.6754], ["C", "2a", 0.7224, 0.0166, 0.8074], ["C", "2a", 0.7309, 0.1359, 0.7608], ["C", "2a", 0.8402, 0.4707, 0.6872], ["C", "2a", 0.8823, 0.1628, 0.8421], ["C", "2a", 0.8971, 0.3528, 0.7712], ["C", "2a", 0.9374, 0.1234, 0.8938], ["C", "2a", 0.9541, 0.4766, 0.2357], ["H", "2a", 0.0817, 0.312, 0.2454], ["H", "2a", 0.1514, 0.0639, 0.1244], ["H", "2a", 0.3736, 0.4691, 0.5036], ["H", "2a", 0.3887, 0.4434, 0.0934], ["H", "2a", 0.4925, 0.078, 0.202], ["H", "2a", 0.5911, 0.2212, 0.6371], ["H", "2a", 0.6143, 0.1539, 0.316], ["H", "2a", 0.8217, 0.0407, 0.4057], ["H", "2a", 0.8885, 0.1409, 0.4745], ["H", "2a", 0.8792, 0.4018, 0.1578], ["H", "2a", 0.9112, 0.2272, 0.5636], ["O", "2a", -0.0096, 0.3691, 0.8204], ["N", "2a", 0.4079, 0.3461, 0.4064]], "relaxed_in": "r²SCAN+rVV10", "starting_structure": "a measured one from the Crystallography Open Database"}, "values": {"refractive_index_at_long_wavelengths": 2.07, "electronic_permittivity": 4.27, "refractive_index_at_589_nm": 2.45, "refractive_index_at_589_nm_by_polarisation": {"at 16° from a": 1.7, "along b": 2.03, "at 17° from c": 3.32}, "birefringence_at_long_wavelengths": 0.874, "birefringence_at_589_nm": 1.623, "abbe_number": null, "onset_of_direct_absorption_at_1_per_μm_eV": 2.4, "onset_above_band_gap_eV": 0.03, "onset_of_direct_absorption_at_10_per_μm_eV": 2.42, "direct_absorption_at_589_nm_per_μm": 0, "efficiency_of_an_ideal_solar_cell_0.5_μm_thick_by_direct_absorption_percent": 13.6}, "ground_state": {"method": "r²SCAN+rVV10", "program": "dft", "energy_above_hull_meV_per_atom": 239, "magnetic_order": "none"}, "notes_on_the_results": {"notes": ["Every transition is moved up by 0.53 eV, which makes the least direct gap 2.40 eV, as in HSE06. The band gap in HSE06 is 2.37 eV, and without phonons nothing is absorbed between the two.", "The transition across r²SCAN+rVV10's least direct gap, at the zone-boundary point k = (0, 0.5, 0), is allowed: its Kane energy 2|p|²/m is 1.30 eV, as a mean over polarisations. Several states lie at each end, and the Kane energy is summed over those at one end.", "Some polarisation reaches 1 per μm at 2.40 eV, and each has done so by 3.48 eV. But they don't all reach it at once until 3.64 eV.", "Up to 9 eV, the mean ε₂, smoothed by 0.1 eV, has 7 peaks, of which the lowest in energy and the most prominent are 5.7 at 2.6 eV, 6.0 at 3.1 eV, 5.0 at 5.9 eV and 2.1 at 8.5 eV.", "The mean index rises by 0.7534 from 656 to 486 nm, for an Abbe number of 1.9, which doesn't count, since the crystal absorbs at or near those wavelengths.", "Sunlight (AM1.5G) offers 7.9 mA/cm² above the band gap of 2.37 eV, of which a film 500 nm thick on a mirror, with no reflection at its front, absorbs 7.1. With only the radiative loss of a perfect absorber with that gap, a film's efficiency would be 13.6%.", "The remaining notes are on the crystal's structure and ground state.", "In our tests on crystals of molecules, so narrow a gap in r²SCAN+rVV10 was typically 25 to 40% narrower than HSE06's, which may itself be too narrow."]}, "run_times": {"this_property": ["HSE06 single point with band energies (60 atoms, 24 k-points, bands at 4 k-points): 47 s on 32 vCPUs (Intel Xeon).", "r²SCAN+rVV10 single point with independent-particle optics (60 atoms, 32 k-points, 231 bands, k·p interpolation between the k-points): 77 s on 16 vCPUs (Intel Xeon).", "r²SCAN+rVV10 single point with independent-particle optics (60 atoms, 32 k-points, 1 k-point for the optics, 77 empty bands): 41 s on 16 vCPUs (Intel Xeon).", "Together these used 57 vCPU-minutes."]}}